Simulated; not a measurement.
{"series": "Responses to fields and strains: ZrO2 with n Al on cation sites and n Cl on anion sites, in a cell of 32 formula units, stress-free", "what_changes": "the number n", "about": "These values are gathered from the members' own records, and the series may have further members that aren't given here. A pair of members is compared in the methods that have both. The methods disagree on it if two put it in opposite orders, each by more than any stated margin, and it's otherwise too close to tell if one is within that margin. Signs are counted likewise. A percentage is null where the mean size is within the margin. Agreement between methods doesn't show that they're right.", "quantities": [{"quantity": "the polar phase's mean static permittivity", "methods_and_checks": ["DFT, for one domain at 0 K, from structures that the learned potential PET-MAD proposed. Each functional has its own relaxations. Against measurements, the static permittivity of stress-free cells in r²SCAN+rVV10 had errors of −31 to +145% (8 values) in HfO2 and its alloys and −11 to +27% (6 values) in ZrO2 and its alloys."], "members": [{"member": "n = 0 (Zr32O64)", "r²SCAN+rVV10": 25.0, "r²SCAN": 25.8, "PBEsol": 26.4, "LDA": 24.5, "HSE06": 24.8}, {"member": "n = 1 (Zr31AlO63Cl)", "r²SCAN+rVV10": 25.4, "r²SCAN": 26.3, "PBEsol": 26.7, "LDA": 24.9, "HSE06": 25.3}, {"member": "n = 2 (Zr30Al2O62Cl2)", "r²SCAN+rVV10": 26.2, "r²SCAN": 27.2, "PBEsol": 27.6, "LDA": 25.6, "HSE06": 26.3}], "agreement": {"margin": 0.3, "all methods": {"on_each_member's_sign": {"agree": 3, "disagree": 0}, "on_each_pair's_order": {"agree": 2, "disagree": 0, "too_close_to_tell": 1}}, "r²SCAN against r²SCAN+rVV10": {"on_each_member's_sign": {"agree": 3, "disagree": 0}, "on_each_pair's_order": {"agree": 3, "disagree": 0}, "mean_difference": 0.9, "mean_absolute_difference_as_percent_of_the_mean_size": 3.5, "mean_absolute_difference_in_changes_between_members_as_percent_of_their_mean_size": 16.7}, "PBEsol against r²SCAN+rVV10": {"on_each_member's_sign": {"agree": 3, "disagree": 0}, "on_each_pair's_order": {"agree": 2, "disagree": 0, "too_close_to_tell": 1}, "mean_difference": 1.37, "mean_absolute_difference_as_percent_of_the_mean_size": 5.4, "mean_absolute_difference_in_changes_between_members_as_percent_of_their_mean_size": 8.3}, "LDA against r²SCAN+rVV10": {"on_each_member's_sign": {"agree": 3, "disagree": 0}, "on_each_pair's_order": {"agree": 3, "disagree": 0}, "mean_difference": -0.533, "mean_absolute_difference_as_percent_of_the_mean_size": 2.1, "mean_absolute_difference_in_changes_between_members_as_percent_of_their_mean_size": 8.3}, "HSE06 against r²SCAN+rVV10": {"on_each_member's_sign": {"agree": 3, "disagree": 0}, "on_each_pair's_order": {"agree": 3, "disagree": 0}, "mean_difference": -0.0667, "mean_absolute_difference_as_percent_of_the_mean_size": 0.5, "mean_absolute_difference_in_changes_between_members_as_percent_of_their_mean_size": 25.0}}}, {"quantity": "the polar phase's e33, in C/m²", "methods_and_checks": ["DFT, for one domain at 0 K, from structures that the learned potential PET-MAD proposed. Each functional has its own relaxations. Signs are for an axis along the polarisation, as counted from the fluorite structure. This quantity wasn't checked against measurements in HfO2 or ZrO2."], "members": [{"member": "n = 0 (Zr32O64)", "r²SCAN+rVV10": -1.66, "r²SCAN": -1.48, "PBEsol": -1.56, "LDA": -1.78, "HSE06": -1.41}, {"member": "n = 1 (Zr31AlO63Cl)", "r²SCAN+rVV10": -1.82, "r²SCAN": -1.68, "PBEsol": -1.74, "LDA": -1.93, "HSE06": -1.64}, {"member": "n = 2 (Zr30Al2O62Cl2)", "r²SCAN+rVV10": -1.99, "r²SCAN": -1.86, "PBEsol": -1.94, "LDA": -2.08, "HSE06": -1.87}], "agreement": {"margin": 0.015, "all methods": {"on_each_member's_sign": {"agree": 3, "disagree": 0}, "on_each_pair's_order": {"agree": 3, "disagree": 0}}, "r²SCAN against r²SCAN+rVV10": {"on_each_member's_sign": {"agree": 3, "disagree": 0}, "on_each_pair's_order": {"agree": 3, "disagree": 0}, "mean_difference": 0.15, "mean_absolute_difference_as_percent_of_the_mean_size": 8.2, "mean_absolute_difference_in_changes_between_members_as_percent_of_their_mean_size": 15.2}, "PBEsol against r²SCAN+rVV10": {"on_each_member's_sign": {"agree": 3, "disagree": 0}, "on_each_pair's_order": {"agree": 3, "disagree": 0}, "mean_difference": 0.0767, "mean_absolute_difference_as_percent_of_the_mean_size": 4.2, "mean_absolute_difference_in_changes_between_members_as_percent_of_their_mean_size": 15.2}, "LDA against r²SCAN+rVV10": {"on_each_member's_sign": {"agree": 3, "disagree": 0}, "on_each_pair's_order": {"agree": 3, "disagree": 0}, "mean_difference": -0.107, "mean_absolute_difference_as_percent_of_the_mean_size": 5.9, "mean_absolute_difference_in_changes_between_members_as_percent_of_their_mean_size": 9.1}, "HSE06 against r²SCAN+rVV10": {"on_each_member's_sign": {"agree": 3, "disagree": 0}, "on_each_pair's_order": {"agree": 3, "disagree": 0}, "mean_difference": 0.183, "mean_absolute_difference_as_percent_of_the_mean_size": 10.1, "mean_absolute_difference_in_changes_between_members_as_percent_of_their_mean_size": 39.4}}}, {"quantity": "the polar phase's d33 with its plane clamped, in pm/V", "methods_and_checks": ["DFT, for one domain at 0 K, from structures that the learned potential PET-MAD proposed. Each functional has its own relaxations. Signs are for an axis along the polarisation, as counted from the fluorite structure. This quantity wasn't checked against measurements in HfO2 or ZrO2."], "members": [{"member": "n = 0 (Zr32O64)", "r²SCAN+rVV10": -4.43, "r²SCAN": -3.9, "PBEsol": -4.29, "LDA": -4.76, "HSE06": -3.56}, {"member": "n = 1 (Zr31AlO63Cl)", "r²SCAN+rVV10": -4.97, "r²SCAN": -4.56, "PBEsol": -4.9, "LDA": -5.27, "HSE06": -4.32}, {"member": "n = 2 (Zr30Al2O62Cl2)", "note": "Its own record lists a doubt. The polar phase's softest strain has a modulus of 59 GPa in r²SCAN+rVV10, 47 GPa in r²SCAN, 56 GPa in PBEsol, 70 GPa in LDA and 40 GPa in HSE06, so the constants d that involve it are uncertain.", "r²SCAN+rVV10": -5.57, "r²SCAN": -5.26, "PBEsol": -5.62, "LDA": -5.78, "HSE06": -5.22}], "agreement": {"margin": 0.05, "all methods": {"on_each_member's_sign": {"agree": 3, "disagree": 0}, "on_each_pair's_order": {"agree": 3, "disagree": 0}}, "r²SCAN against r²SCAN+rVV10": {"on_each_member's_sign": {"agree": 3, "disagree": 0}, "on_each_pair's_order": {"agree": 3, "disagree": 0}, "mean_difference": 0.417, "mean_absolute_difference_as_percent_of_the_mean_size": 8.4, "mean_absolute_difference_in_changes_between_members_as_percent_of_their_mean_size": 19.3}, "PBEsol against r²SCAN+rVV10": {"on_each_member's_sign": {"agree": 3, "disagree": 0}, "on_each_pair's_order": {"agree": 3, "disagree": 0}, "mean_difference": 0.0533, "mean_absolute_difference_as_percent_of_the_mean_size": 1.7, "mean_absolute_difference_in_changes_between_members_as_percent_of_their_mean_size": 16.7}, "LDA against r²SCAN+rVV10": {"on_each_member's_sign": {"agree": 3, "disagree": 0}, "on_each_pair's_order": {"agree": 3, "disagree": 0}, "mean_difference": -0.28, "mean_absolute_difference_as_percent_of_the_mean_size": 5.6, "mean_absolute_difference_in_changes_between_members_as_percent_of_their_mean_size": 10.5}, "HSE06 against r²SCAN+rVV10": {"on_each_member's_sign": {"agree": 3, "disagree": 0}, "on_each_pair's_order": {"agree": 3, "disagree": 0}, "mean_difference": 0.623, "mean_absolute_difference_as_percent_of_the_mean_size": 12.5, "mean_absolute_difference_in_changes_between_members_as_percent_of_their_mean_size": 45.6}}}, {"quantity": "the tetragonal phase's mean static permittivity", "methods_and_checks": ["DFT, for one domain at 0 K, from structures that the learned potential PET-MAD proposed. Each functional has its own relaxations. Against measurements, the static permittivity of stress-free cells in r²SCAN+rVV10 had errors of −31 to +145% (8 values) in HfO2 and its alloys and −11 to +27% (6 values) in ZrO2 and its alloys."], "members": [{"member": "n = 0 (Zr32O64)", "r²SCAN+rVV10": 48.7, "r²SCAN": 56.8, "PBEsol": 51.5, "LDA": 40.2, "HSE06": 52.3}, {"member": "n = 1 (Zr31AlO63Cl)", "r²SCAN+rVV10": 47.9, "r²SCAN": 56.1, "PBEsol": 50.8, "LDA": 38.5, "HSE06": 53.0}, {"member": "n = 2 (Zr30Al2O62Cl2)", "note": "In HSE06 the tetragonal cell has distorted with the cell's own period, and only 53% of the Hf and Zr that could have eight bonds keep them. That can halve its permittivity. The other methods are in a less distorted form.", "r²SCAN+rVV10": 49.2, "r²SCAN": 60.3, "PBEsol": 54.2, "LDA": 39.5, "HSE06": 37.8}], "agreement": {"margin": 0.4, "all methods": {"on_each_member's_sign": {"agree": 3, "disagree": 0}, "on_each_pair's_order": {"agree": 0, "disagree": 3}}, "r²SCAN against r²SCAN+rVV10": {"on_each_member's_sign": {"agree": 3, "disagree": 0}, "on_each_pair's_order": {"agree": 3, "disagree": 0}, "mean_difference": 9.13, "mean_absolute_difference_as_percent_of_the_mean_size": 18.8, "mean_absolute_difference_in_changes_between_members_as_percent_of_their_mean_size": 230.8}, "PBEsol against r²SCAN+rVV10": {"on_each_member's_sign": {"agree": 3, "disagree": 0}, "on_each_pair's_order": {"agree": 3, "disagree": 0}, "mean_difference": 3.57, "mean_absolute_difference_as_percent_of_the_mean_size": 7.3, "mean_absolute_difference_in_changes_between_members_as_percent_of_their_mean_size": 169.2}, "LDA against r²SCAN+rVV10": {"on_each_member's_sign": {"agree": 3, "disagree": 0}, "on_each_pair's_order": {"agree": 2, "disagree": 1}, "mean_difference": -9.2, "mean_absolute_difference_as_percent_of_the_mean_size": 18.9, "mean_absolute_difference_in_changes_between_members_as_percent_of_their_mean_size": 92.3}, "HSE06 against r²SCAN+rVV10": {"on_each_member's_sign": {"agree": 3, "disagree": 0}, "on_each_pair's_order": {"agree": 0, "disagree": 3}, "mean_difference": -0.9, "mean_absolute_difference_as_percent_of_the_mean_size": 13.8, "mean_absolute_difference_in_changes_between_members_as_percent_of_their_mean_size": 1269.2}}}, {"quantity": "the monoclinic phase's mean static permittivity", "methods_and_checks": ["DFT, for one domain at 0 K, from structures that the learned potential PET-MAD proposed. Each functional has its own relaxations. Against measurements, the static permittivity of stress-free cells in r²SCAN+rVV10 had errors of −31 to +145% (8 values) in HfO2 and its alloys and −11 to +27% (6 values) in ZrO2 and its alloys."], "members": [{"member": "n = 0 (Zr32O64)", "r²SCAN+rVV10": 19.8, "r²SCAN": 20.1, "PBEsol": 20.6, "LDA": 19.5, "HSE06": 19.2}, {"member": "n = 1 (Zr31AlO63Cl)", "r²SCAN+rVV10": 19.6, "r²SCAN": 19.9, "PBEsol": 20.4, "LDA": 19.3, "HSE06": 19.2}, {"member": "n = 2 (Zr30Al2O62Cl2)", "r²SCAN+rVV10": 19.4, "r²SCAN": 19.8, "PBEsol": 20.5, "LDA": 19.3, "HSE06": 19.2}], "agreement": {"margin": 0.2, "all methods": {"on_each_member's_sign": {"agree": 3, "disagree": 0}, "on_each_pair's_order": {"agree": 0, "disagree": 0, "too_close_to_tell": 3}}, "r²SCAN against r²SCAN+rVV10": {"on_each_member's_sign": {"agree": 3, "disagree": 0}, "on_each_pair's_order": {"agree": 1, "disagree": 0, "too_close_to_tell": 2}, "mean_difference": 0.333, "mean_absolute_difference_as_percent_of_the_mean_size": 1.7, "mean_absolute_difference_in_changes_between_members_as_percent_of_their_mean_size": 25.0}, "PBEsol against r²SCAN+rVV10": {"on_each_member's_sign": {"agree": 3, "disagree": 0}, "on_each_pair's_order": {"agree": 0, "disagree": 0, "too_close_to_tell": 3}, "mean_difference": 0.9, "mean_absolute_difference_as_percent_of_the_mean_size": 4.6, "mean_absolute_difference_in_changes_between_members_as_percent_of_their_mean_size": 75.0}, "LDA against r²SCAN+rVV10": {"on_each_member's_sign": {"agree": 3, "disagree": 0}, "on_each_pair's_order": {"agree": 0, "disagree": 0, "too_close_to_tell": 3}, "mean_difference": -0.233, "mean_absolute_difference_as_percent_of_the_mean_size": 1.2, "mean_absolute_difference_in_changes_between_members_as_percent_of_their_mean_size": 50.0}, "HSE06 against r²SCAN+rVV10": {"on_each_member's_sign": {"agree": 3, "disagree": 0}, "on_each_pair's_order": {"agree": 0, "disagree": 0, "too_close_to_tell": 3}, "mean_difference": -0.4, "mean_absolute_difference_as_percent_of_the_mean_size": 2.0, "mean_absolute_difference_in_changes_between_members_as_percent_of_their_mean_size": 100.0}}}]}